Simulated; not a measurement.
{"formula": "K3FeSe3", "space_group": "P2_1/c", "property": "orbital make-up of the electronic states", "method": {"name": "r²SCAN+rVV10, with Löwdin's projections of the states", "program": "our DFT code", "known_error": "In our tests on 61 crystals, our DFT code and VASP agreed within 0.05 eV on a centre and 1 point on a share nine times in ten, but another choice of orbitals often changes a share by 10 to 60% of itself, and typically moves a centre by 0.1 eV, or by 0.3 for an early metal's d and 0.7 for a metal's p."}, "notes": ["Our DFT code projects the states on free atoms' orbitals, made orthogonal by Löwdin's method, and our own script averages over energy, so counts and shares are approximate.", "A shell's centre is the mean energy of the middle 80% of its filled states, over all its element's atoms, and its marks are the means around their 10% and 90% points. Its count includes its share of the bonds, so a formally empty shell has one too.", "Energies are from the valence-band top, and states are counted down to −12 eV, or −17 for K 3p and Se 4p. A shell may have gaps between its marks, so its centre is a mean and needn't be a level. Weight in a distant band can pull a mark far out, and the centre too.", "The shares of the highest filled and the lowest empty state are means over any states that are degenerate with them. Those within 0.3 eV can differ, since a flatter band nearby can outweigh that state.", "The rest of the states lies in shells that aren't named, such as most elements' outer s, or in no orbital, as between the atoms. Most metals' empty p shells aren't projected on, so their neighbours' counts and shares take in part of that weight.", "These states are calculated without spin–orbit coupling, which would split Se 4p.", "The remaining notes are on the crystal's structure and ground state.", "Without a U, the gap in r²SCAN+rVV10 of a compound with moments on an open d shell can be several times too narrow.", "r²SCAN+rVV10 can choose the wrong magnetic order, or give one to a crystal that really has none."], "values": {"filled_shells": {"K 3p": {"electrons_per_atom": 6.0, "centre_eV": -13.51, "lower_mark_eV": -13.7, "upper_mark_eV": -13.3}, "Fe 3d": {"electrons_per_atom": 6.3, "centre_eV": -3.55, "lower_mark_eV": -4.4, "upper_mark_eV": -1.0}, "Se 4p": {"electrons_per_atom": 5.1, "centre_eV": -1.49, "lower_mark_eV": -3.4, "upper_mark_eV": -0.3}}, "shares_within_0.3_eV_of_the_valence_band_top_percent": {"Se 4p": 85, "Fe 3d": 11, "the rest": 4}, "shares_within_0.3_eV_of_the_conduction_band_bottom_percent": {"Fe 3d": 73, "Se 4p": 20, "the rest": 7}, "shares_of_the_highest_filled_state_percent": {"Se 4p": 88, "Fe 3d": 9, "the rest": 3}, "shares_of_the_lowest_empty_state_percent": {"Fe 3d": 77, "Se 4p": 17, "the rest": 6}}, "structure": {"cell": {"a": 7.99, "b": 12.691, "c": 10.376, "beta": 127.42}, "sites": [["K", "4e", 0.1197, 0.1282, 0.4791], ["K", "4e", 0.149, 0.0786, 0.8948], ["K", "4e", 0.3771, 0.6871, 0.5833], ["Fe", "4e", 0.4377, 0.0581, 0.346], ["Se", "4e", 0.1413, 0.1723, 0.1874], ["Se", "4e", 0.3475, 0.6157, 0.8748], ["Se", "4e", 0.3725, 0.5531, 0.2615]], "relaxed_in": "r²SCAN+rVV10", "starting_structure": "a measured one from the Crystallography Open Database"}, "ground_state": {"method": "r²SCAN+rVV10", "program": "our DFT code", "energy_above_hull_meV_per_atom": 0, "magnetic_order": "antiferromagnetic"}, "notes_on_the_results": {"notes": ["The highest energy at which K 3p holds most of the states is −13.33 eV, and the next band begins 0.70 eV above that."]}, "run_times": {"this_property": ["Our DFT code, r²SCAN+rVV10 single point with density of states (56 atoms, 3×3×3 k-mesh, 150-point k-mesh for the density of states, spin-polarised): 27 min on 16 vCPUs (AMD EPYC)."]}}